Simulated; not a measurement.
{"formula": "Yb2Pd2In", "space_group": "P4/mbm", "property": "plasma frequency and Fermi velocity", "method": {"name": "r²SCAN", "program": "The DFT code and BoltzTraP2 26.3.1", "known_error": "In our tests on 28 metals, its plasma frequencies missed the measured ones by 13% in the median and were mostly too high, most of all in the magnets Fe and FeSn, at 1.7 and 2.6 times the measured."}, "notes": ["BoltzTraP2 interpolated the bands from 640 irreducible k-points. The sums over the Fermi surface are at 300 K, without spin–orbit coupling. The plasma frequency is Drude's, unscreened. All electrons are taken to have one mean free path λ, which isn't calculated. Correlations that make electrons heavier are left out.", "The remaining notes are on the crystal's structure and ground state.", "r²SCAN binds trivalent Yb too weakly, by about 0.6 eV for each Yb atom beyond its usual error, and divalent YbCl₂ by 0.4, in our tests against measurement. It also puts Yb's filled 4f levels too high, which narrows the gap of a compound of divalent Yb or closes it."], "caution": "The crystal's structure or ground state is in some doubt; see the notes after the results.", "structure": {"cell": {"a": 7.497, "c": 3.875}, "sites": [["Yb", "4g", 0.1699, 0.6699, 0], ["Pd", "4h", 0.3684, 0.8684, 0.5], ["In", "2b", 0, 0, 0.5]], "relaxed_in": "r²SCAN", "starting_structure": "a calculated one from the Materials Project"}, "values": {"plasma_frequency_eV": 3.01, "rms_fermi_velocity_1e5_m_per_s": 3.12, "resistivity_times_mean_free_path_1e-16_ohm_m2": 18.9, "lowest_plasma_frequency_eV": 2.97, "highest_plasma_frequency_eV": 3.02, "resistivity_times_mean_free_path_along_best_axis_1e-16_ohm_m2": 18.5, "resistivity_times_mean_free_path_along_worst_axis_1e-16_ohm_m2": 19.7}, "ground_state": {"method": "r²SCAN", "program": "dft", "energy_above_hull_meV_per_atom": 3, "magnetic_order": "none"}, "notes_on_the_results": {"notes": ["The plasma frequency is 3.02 eV in the ab plane and 2.97 along c, with a root mean square of 3.01. On their own k-mesh, these sums have 0.77 states per eV and atom at the Fermi level.", "The resistivity times λ is 18.5 × 10⁻¹⁶ Ω m² in the ab plane and 19.7 along c, with a harmonic mean of 18.9.", "The remaining notes are on the crystal's structure and ground state.", "Spin–orbit coupling takes the ground state's density of states at the Fermi level from 0.82 to 3.12 per eV per atom. So large a change may come from a sharp peak, and is then unreliable."]}, "run_times": {"this_property": ["r²SCAN single point with band energies (10 atoms, 216 k-points, bands at 48 k-points): 50 s on 4 vCPUs (AMD EPYC).", "r²SCAN single point with band energies, 6 runs (10 atoms, 216 k-points): from 19 s (bands at 110 k-points) to 57 s (bands at 640 k-points) on 16 vCPUs (AMD EPYC), summing to 3.5 min.", "BoltzTraP2, band interpolation and Boltzmann transport, 4 runs (10 atoms): from 20 s (35 bands, 48 irreducible k-points) to 28 s (36 bands, 252 irreducible k-points) on 4 vCPUs (AMD EPYC), summing to 98 s.", "Together these used 65 vCPU-minutes."]}}